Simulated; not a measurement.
{"formula": "Zn2In2S5", "space_group": "R3m", "property": "relaxed structure and ground state", "method": {"name": "LDA", "program": "dft", "in_general": "The crystal is relaxed with density functional theory in a plane-wave PAW code, using LDA, the local density approximation, with spin. DFT starts from a learned potential's guess (PET-MAD or PET-OMat) where that lies near the starting structure, and from the starting structure too where the guess goes far. A few collinear magnetic orders are tried wherever a moment survives, and the relaxation keeps the starting symmetry unless such an order lowers it. All this is at 0 K, for perfectly ordered crystals, without zero-point energy, spin–orbit coupling, a Hubbard U or long-range dispersion forces.", "caveats": ["Its PAW files were made for PBE, and in tests two programs' LDA formation energies typically differed by 0.01 eV per atom, and by 0.02 in oxides."]}, "values": {"volume_Å3_per_atom": 20.89, "density_g_per_cm3": 4.6, "formation_energy_eV_per_atom": -0.639, "band_gap_eV": 0.21, "least_direct_gap_eV": 0.21, "magnetic_order": "none"}, "structure": {"cell": {"a": 3.814, "c": 44.795}, "sites": [["Zn", "3a", 0, 0, 0], ["Zn", "3a", 0, 0, 0.1689], ["In", "3a", 0, 0, 0.407], ["In", "3a", 0, 0, 0.5847], ["S", "3a", 0, 0, 0.0972], ["S", "3a", 0, 0, 0.2224], ["S", "3a", 0, 0, 0.3516], ["S", "3a", 0, 0, 0.4879], ["S", "3a", 0, 0, 0.9506]], "relaxed_in": "LDA", "starting_structure": "a calculated one from the Materials Project", "before_relaxation": {"space_group": "R3m", "cell": {"a": 3.922, "c": 46.897}, "sites": [["Zn", "3a", 0, 0, 0], ["Zn", "3a", 0, 0, 0.1711], ["In", "3a", 0, 0, 0.4051], ["In", "3a", 0, 0, 0.5868], ["S", "3a", 0, 0, 0.094], ["S", "3a", 0, 0, 0.2259], ["S", "3a", 0, 0, 0.3517], ["S", "3a", 0, 0, 0.4911], ["S", "3a", 0, 0, 0.9521]]}}, "notes_on_the_results": {"notes": ["Relaxed Zn₂In₂S₅: space group R3m, 9 atoms in the primitive cell, 20.89 Å³ per atom, 4.60 g/cm³", "Neighbours: Zn1 and Zn2 have 4 S at 2.21 to 2.40 Å [ZnS₄ tetrahedron, angles 106 to 112°]. In1 has 4 S (3 at 2.44 and 1 at 2.48 Å) [InS₄ tetrahedron, angles 103 to 116°]. In2 has 6 S (3 at 2.56 and 3 at 2.64 Å) [InS₆ octahedron, angles 85 to 97°]. S1 has 3 In at 2.44 Å. S2 and S5 have 1 Zn at 2.21 to 2.40 Å and 3 In at 2.56 to 2.64 Å. S3 has 3 Zn at 2.35 Å and 1 In at 2.48 Å. S4 has 3 Zn at 2.29 Å. The shortest Zn–Zn distance is 3.81 Å, In–In 3.81 Å and Zn–In 3.97 Å.", "The strongest bonds, judged by their lengths, form layers, and the shortest contact between those is Zn–S at 3.21 Å.", "Formation energy: −0.639 eV per atom, from hcp Zn (space group P6_3/mmc), tetragonal In (space group I4/mmm) and orthorhombic S₈ (space group Fddd).", "Magnetism: no moments survive from a start with parallel spins.", "Band gap (LDA): 0.21 eV, direct, at Γ. The valence bands are as high at the zone-boundary point k = (0, 0, 1.5), to within 0.01 eV. Here k is in the reciprocal axes of the conventional cell."]}, "run_times": {"this_calculation": ["LDA single point, 4 runs (9 atoms): from 4 s (100 k-points, light settings) to 5 s (100 k-points, spin-polarised, light settings) on 4 vCPUs (AMD EPYC), summing to 19 s.", "LDA relaxation, 2 runs (9 atoms, 200 k-points): 7 s (2 steps) and 13 s (8 steps) on 4 vCPUs (AMD EPYC).", "LDA single point with band energies, 2 runs (9 atoms, 128 k-points): 4 s (bands at 13 k-points) and 12 s (bands at 88 k-points) on 4 vCPUs (AMD EPYC).", "Together these used 3.7 vCPU-minutes."]}}